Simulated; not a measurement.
{"formula": "La4YN5", "space_group": "I4", "property": "band gap under pressure", "method": {"name": "r²SCAN, from cells of slightly less and more volume with the shape and atoms relaxed, at 0 K", "program": "dft", "known_error": "In our tests of r²SCAN on nine mostly stiff crystals without moments, the gap's dE/d ln V was on average 1.0 eV from the measured one and its dE/dP 7 meV per GPa, though a soft crystal's error per GPa can be many times that."}, "caution": "Some of these results are doubtful; see the notes after them.", "values": {"gap_slope_with_pressure_meV_per_GPa": null, "gap_slope_with_log_volume_eV": null, "least_direct_gap_slope_with_log_volume_eV": null, "hydrostatic_bulk_modulus_GPa": 120}, "structure": {"cell": {"a": 8.135, "c": 5.432}, "sites": [["La", "8c", 0.1026, 0.2982, 0], ["Y", "2a", 0, 0, 0.4945], ["N", "2a", 0, 0, 0.0728], ["N", "8c", 0.0954, 0.2893, 0.5419]], "relaxed_in": "r²SCAN", "starting_structure": "a calculated one from the Alexandria database"}, "ground_state": {"method": "r²SCAN", "program": "dft", "energy_above_hull_meV_per_atom": 31, "band_gap_eV": 0.55, "magnetic_order": "none"}, "notes_on_the_results": {"notes": ["With 2% less and more volume (steps of 0.02 in ln V), and the shape and atoms relaxed, the pressure changes by +2.53 and −2.26 GPa, which is a bulk modulus of 120 GPa. Each 1% of volume changes a by 0.18% and c by 0.63%.", "The r²SCAN gap changes by −109 meV when squeezed and by +59 meV when stretched. Those make no single slope. The squeezed side alone gives a dE/d ln V of 5.46 eV and the stretched side 2.93, and neither counts as a result.", "The least direct gap changes by −109 meV when squeezed and by +59 meV when stretched. Those make no single slope. The squeezed side alone gives a dE/d ln V of 5.46 eV and the stretched side 2.93, and neither counts as a result.", "The remaining notes are on the crystal's structure and ground state.", "At its size, the gap in r²SCAN is typically 20 to 40% too narrow, by our tests, and can be under half the real one."]}, "run_times": {"this_property": ["r²SCAN relaxation in a fixed cell, 7 runs (10 atoms, 256 k-points): from 9 s (1 step) to 15 s (5 steps) on 16 vCPUs (AMD EPYC), summing to 82 s.", "r²SCAN single point with band energies, 3 runs (10 atoms, 160 k-points): from 15 s (bands at 27 k-points) to 17 s (bands at 26 k-points) on 4 vCPUs (AMD EPYC), summing to 47 s.", "Together these used 25 vCPU-minutes."]}}